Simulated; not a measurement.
{"material": "amorphous Ta₅₂Bi₃₅Ge₁₃ oxide", "nominal_atomic_percent": {"Bi": 11.35, "Ge": 4.21, "O": 67.59, "Ta": 16.86}, "how_its_cells_were_made": "The learned potential PET-MAD-S 1.6 cooled 6 melts of about 99 atoms (starting temperature 4000 to 4500 K) at 88 to 99 K/ps, with its pressure corrected to DFT's, to 45% of their starting temperature, and then to 300 K in a few ps. VASP, in r²SCAN+rVV10 without spin, then relaxed each glass's atoms and volume at 0 K. Springs kept the hot anions from pairing. So fast a quench leaves more disorder than a real glass has, and the composition may really crystallise or unmix.", "cell": "Number 4 of 6. One cell's values scatter about the glass's.", "atoms_in_the_cell": {"Bi": 11, "Ge": 5, "O": 69, "Ta": 17}, "structure": {"method": "A learned potential's quench, last relaxed in r²SCAN+rVV10 by our DFT code.", "cubic_cell_side_angstrom": 11.565, "positions_angstrom": {"Bi": [[10.21, 0.68, 9.28], [10.89, 0.03, 1.52], [1.86, 3.64, 7.88], [3.28, 10.46, 7.45], [4.97, 4.21, 1.68], [1.49, 8.35, 11.01], [7.62, 3.4, 4.46], [3.29, 11.02, 0.61], [7.83, 2.15, 0.25], [8.54, 10.46, 6.37], [10.4, 5.97, 4.92]], "Ge": [[3.52, 6.45, 5.42], [5.65, 9.16, 3.38], [6.55, 6.24, 4.29], [1.38, 8.23, 4.72], [10.3, 3.01, 6.47]], "O": [[2.69, 7.24, 4.03], [2.78, 1.58, 0.83], [10.46, 1.79, 5.23], [1.93, 5.83, 8.68], [10.42, 7.02, 11.01], [6.35, 4.16, 11.41], [9.08, 8.77, 4.84], [1.49, 0.54, 4.49], [9.35, 9.39, 10.4], [7.98, 5.61, 5.05], [0.58, 7.4, 6.05], [7.11, 0.07, 1.14], [6.7, 1.66, 9.9], [4.01, 0.34, 5.69], [3.1, 7.55, 6.71], [3.22, 4.9, 3.11], [2.33, 4.68, 0.71], [9.75, 1.72, 2.29], [5.63, 6.85, 10.27], [4.82, 6.36, 1.29], [0.12, 8.2, 3.52], [1.23, 2.77, 5.76], [8.42, 0.42, 8.19], [0.85, 5.38, 3.98], [4.46, 0.33, 2.89], [2.01, 8.91, 8.75], [6.31, 10.34, 7.35], [6.46, 1.29, 4.67], [4.34, 9.53, 4.45], [10.82, 4.66, 6.54], [1.36, 10.39, 11.46], [8.54, 3.03, 6.71], [6.98, 8.66, 0.46], [3.75, 2.77, 7.35], [4.33, 11.45, 9.07], [10.75, 10.92, 6.56], [1.04, 3.09, 2.78], [6.9, 10.4, 3.48], [4.85, 9.18, 1.81], [8.91, 8.91, 7.75], [11.51, 2.51, 0.44], [6.87, 10.52, 10.18], [10.01, 4.16, 3.76], [6.91, 4.29, 8.78], [2.76, 4.92, 5.8], [3.65, 8.62, 11.11], [5.24, 6.48, 5.41], [11.48, 5.29, 1.54], [9.39, 9.86, 1.53], [9.29, 0.32, 11.32], [1.85, 7.45, 1.45], [9.17, 2.59, 9.49], [11.22, 2.04, 7.67], [9.36, 4.15, 1.03], [1.91, 9.78, 5.25], [6.57, 2.36, 2.18], [10.65, 10.75, 3.53], [6.65, 7.73, 3.41], [6.19, 1.56, 7.44], [2.33, 10.59, 2.44], [1.98, 2.87, 9.94], [11.23, 7.54, 8.52], [7.96, 6.16, 0.2], [5.92, 3.66, 5.69], [3.7, 2.64, 4.42], [1.69, 0.32, 7.38], [9.53, 7.24, 2.36], [6.35, 4.88, 3.16], [8.35, 6.5, 9.2]], "Ta": [[0.37, 0.7, 6.05], [5.16, 7.89, 0.37], [6.26, 0.6, 2.94], [6.16, 11.51, 8.74], [1.72, 5.81, 2.24], [8.03, 10.18, 0.08], [3.03, 11.03, 4.12], [6.95, 5.58, 10.26], [2.11, 3.65, 4.36], [4.83, 2.16, 6.0], [9.96, 9.02, 3.28], [9.53, 7.93, 9.19], [1.49, 7.37, 7.82], [7.59, 2.61, 8.41], [1.74, 2.95, 0.17], [9.72, 6.12, 0.88], [10.69, 3.35, 2.21]]}}, "density": {"method": "The volume that VASP's r²SCAN+rVV10 gave after the learned potential's quench.", "known_error": "It was 4% from the measured density (root mean square) in 45 oxide glasses and dense films.", "g_per_cm3": 7.35}, "thermal_conductivity": {"method": "Calculated by the harmonic theory of Allen and Feldman, in r²SCAN+rVV10 without spin, by our plane-wave PAW DFT code. That relaxed the cell's atoms again at its volume, to 0.003 eV/Å, and found its force constants by perturbation theory, at 500 eV and Γ. They were interpolated to 4×4×4 wavevectors, with the long-ranged forces of the Born charges. A mode's diffusivity sums its couplings to the others by the heat flux, and we gave that sum's delta function a Gaussian's standard deviation of 0.97 meV, which is four spacings of the lower half of the modes. The modes have Bose–Einstein statistics, and the structure is frozen at every temperature. Anharmonicity, the long free paths of sound waves, any electrons' heat and a film's interfaces are left out.", "known_error": "It usually reads low, and it failed its check on films. For about 55 bulk oxide glasses at room temperature, it gave a median 0.8 of the measured value, and 0.65 to 1.1 for eight in ten. About a quarter of those were measured as diffusivities, which we multiplied by our own heat capacities. For 19 oxide and nitride films the median was 0.8 too, but that range was 0.5 to 1.6, and it predicted the changes between one laboratory's films no better than assuming none. In–Zn and In–Ga–Zn oxides read 0.45 to 0.75, and no oxide of Hf or Zr could be checked. Other temperatures are nearly unchecked, and the cold values can be much lower still, as Si₃N₄'s was at 100 K.", "at_300_k_w_per_m_k": 0.527, "along_x_y_and_z_at_300_k_w_per_m_k": [0.479, 0.58, 0.522], "by_temperature_w_per_m_k": {"100 K": 0.281, "150 K": 0.375, "200 K": 0.442, "250 K": 0.491, "300 K": 0.527, "400 K": 0.575, "500 K": 0.602, "600 K": 0.619}}, "dielectric_response": {"method": "Perturbation theory in r²SCAN+rVV10 by our DFT code, on a shifted 2×2×2 mesh, with the ions' part from the harmonic modes at Γ. One soft mode can dominate that part in a cell.", "known_error": "These weren't themselves checked against measurements. In 356 oxide cells both constants were a median 2% above those of a method in VASP, whose static constant erred by about 25% against measured oxides. That one was 1.6 to 1.8 times too high for five of nine films with much La or Zr, and only 0.4 to 0.6 of the four highest measured constants, those of Nb₂O₅, SrTa₂O₆, LaLuO₃ and a bismuth borate.", "electronic_dielectric_constant": 4.22, "static_dielectric_constant": 20.7, "mean_born_charges_e": {"Bi": 4.43, "Ge": 3.56, "O": -2.39, "Ta": 5.8}}, "run_times": ["r²SCAN+rVV10 relaxation, perturbation theory with a field and Allen–Feldman sums in our DFT code (102 atoms): 730 s on 16 vCPUs (AMD EPYC)."]}